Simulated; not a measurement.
{"formula": "Ba2InSbSe5", "space_group": "Cmc2_1", "property": "the band gap in LAK, TASK, mTASK or HLE17, semilocal stand-ins for a hybrid", "method": {"name": "a meta-GGA made for gaps, starting from the crystal as relaxed in r²SCAN+rVV10", "program": "VASP 6.6.1", "settings": {"functional": "LAK"}, "run_in": "LAK", "in_general": "Each meta-GGA is self-consistent on the ground state's structure and magnetic order, without spin–orbit coupling. In our tests against measured gaps, mean errors for s–p semiconductors and wide-gap insulators were: TASK +0.1 and −0.5 eV, mTASK +0.4 and +0.5, LAK −0.2 and −2.4, HLE17 −0.3 and −1.7, and r²SCAN −0.6 and −2.5. All were low for oxides with empty d shells, and TASK averaged −0.7 in oxides and fluorides. VASP gives the levels, and our own scripts find the band edges. Any check in GPAW calls Libxc through a wrapper of our own for LAK and HLE17, and makes some of its PAW files afresh."}, "structure": {"cell": {"a": 4.304, "b": 19.022, "c": 13.157}, "sites": [["Ba", "4a", 0, 0.1134, 0], ["Ba", "4a", 0, 0.1297, 0.3788], ["In", "4a", 0, 0.4393, 0.2418], ["Sb", "4a", 0, 0.218, 0.6658], ["Se", "4a", 0, 0.0439, 0.6306], ["Se", "4a", 0, 0.2836, 0.0252], ["Se", "4a", 0, 0.3104, 0.3213], ["Se", "4a", 0, 0.3545, 0.687], ["Se", "4a", 0, 0.4963, 0.9121]], "relaxed_in": "r²SCAN+rVV10", "starting_structure": "a measured one from the Crystallography Open Database"}, "values": {"band_gap_in_LAK_in_eV": 1.36, "excess_of_the_least_direct_gap_over_the_band_gap_in_LAK_in_eV": 0.52}, "notes_on_the_results": {"notes": ["Band gap in LAK, by VASP, on the structure that r²SCAN+rVV10 gave: 1.36 eV, indirect, from a point near k = (0.27, 0.95, 0.01) to Γ. The least direct gap is 1.88 eV, at Γ. Here k is in the reciprocal axes of the conventional cell.", "Band gap in r²SCAN+rVV10 itself, by our DFT code in the ground state: 1.12 eV, indirect, from a point near k = (0.27, 0.95, 0.01) to Γ."]}, "run_times": {"this_calculation": ["VASP, LAK ground state and band-edge search (18 atoms, 20 k-points): 13 min on 16 vCPUs (AMD EPYC)."]}}